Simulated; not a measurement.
{"series": "RuH(PF3)*, on the clean faces of conductors", "what_changes": "the face", "about": "These values are gathered from the members' own records, and the series may have further members that aren't given here. A pair of members is compared in the methods that have both. The methods disagree on it if two put it in opposite orders, each by more than any stated margin, and it's otherwise too close to tell if one is within that margin. Signs are counted likewise. A percentage is null where the mean size is within the margin. Agreement between methods doesn't show that they're right.", "quantities": [{"quantity": "the energy of Ru(solid) + 3 HF(g) + PH3(g) → RuH(PF3)* + 2.5 H2(g), in eV", "methods_and_checks": ["Plane-wave PAW DFT. rev-vdW-DF2 made the structures and vibrations, from starts that learned potentials proposed, and r²SCAN+rVV10, optB88-vdW and RPBE are single points on those structures. optB88-vdW is close kin to rev-vdW-DF2, so their agreement shows little, and RPBE has no dispersion, so it binds large fragments too weakly. A star marks what is adsorbed. Each fragment is alone in its cell on a clean face, where a film that grows is crowded and rough. Energies are electronic, with no zero-point energy unless they say so. Against 9 binding energies of H, O and small molecules on Ru, Rh and Ir, derived from measurements, the mean absolute error was 0.33 eV (29% of the mean size) in rev-vdW-DF2, 0.49 (43%) in r²SCAN+rVV10, 0.33 (29%) in optB88-vdW and 0.29 (25%) in RPBE. In rev-vdW-DF2, all of them were too strong. RPBE's error is mostly that of NH₃ and two alkanes, which it binds too weakly or not at all. In rev-vdW-DF2, 7 differences between them of over 0.2 eV (0.61 on average) were 25% off, and 100% had the right sign. So rev-vdW-DF2 missed our pass mark (0.2 eV and 25%, with differences under 50% off and 85% right in sign). Trends between faces are barely tested. No measured case had a halogen, a precursor or a large ligand, or was on Mo or a compound. In all 26 whole reactions that were checked against tabulated enthalpies (of metal halides, carbonyls and RuO₄), all four methods put the way from the gaseous precursor to the film too far uphill, by a mean 1.6 to 1.9 eV a molecule (47% to 57% of the mean size). Their spread doesn't show this error, and how it's shared among the steps is unknown."], "members": [{"member": "CsCl-type RuSi(110)", "rev-vdW-DF2": -1.93, "r²SCAN+rVV10": -2.38, "optB88-vdW": -2.11, "RPBE": -1.1}, {"member": "Ru(0001)", "note": "It has a ligand that touches its Ru only by another atom than the usual P, which is 3.30 Å away. It is 0.31 eV higher in rev-vdW-DF2 in the lowest pose found with no bond past the usual limit.", "rev-vdW-DF2": -2.27, "r²SCAN+rVV10": -2.81, "optB88-vdW": -2.43, "RPBE": -1.18}, {"member": "RuAl(100)", "rev-vdW-DF2": -2.43, "r²SCAN+rVV10": -2.55, "optB88-vdW": -2.67, "RPBE": -1.93}, {"member": "RuAl(110)", "note": "It has a ligand that touches its Ru only by another atom than the usual P, which is 3.48 Å away.", "rev-vdW-DF2": -2.28, "r²SCAN+rVV10": -2.76, "optB88-vdW": -2.44, "RPBE": -1.32}], "agreement": {"margin": 0.05, "all methods but RPBE": {"on_each_member's_sign": {"agree": 4, "disagree": 0}, "on_each_pair's_order": {"agree": 3, "disagree": 2, "too_close_to_tell": 1}}, "all methods": {"on_each_member's_sign": {"agree": 4, "disagree": 0}, "on_each_pair's_order": {"agree": 3, "disagree": 2, "too_close_to_tell": 1}}, "r²SCAN+rVV10 against rev-vdW-DF2": {"on_each_member's_sign": {"agree": 4, "disagree": 0}, "on_each_pair's_order": {"agree": 3, "disagree": 2, "too_close_to_tell": 1}, "mean_difference": -0.397, "mean_absolute_difference_as_percent_of_the_mean_size": 17.8, "mean_absolute_difference_in_changes_between_members_as_percent_of_their_mean_size": 85.4}, "optB88-vdW against rev-vdW-DF2": {"on_each_member's_sign": {"agree": 4, "disagree": 0}, "on_each_pair's_order": {"agree": 5, "disagree": 0, "too_close_to_tell": 1}, "mean_difference": -0.185, "mean_absolute_difference_as_percent_of_the_mean_size": 8.3, "mean_absolute_difference_in_changes_between_members_as_percent_of_their_mean_size": 17.2}, "RPBE against rev-vdW-DF2": {"on_each_member's_sign": {"agree": 4, "disagree": 0}, "on_each_pair's_order": {"agree": 5, "disagree": 0, "too_close_to_tell": 1}, "mean_difference": 0.845, "mean_absolute_difference_as_percent_of_the_mean_size": 37.9, "mean_absolute_difference_in_changes_between_members_as_percent_of_their_mean_size": 125.8}}}]}